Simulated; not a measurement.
{"fragment": "(CH3)2NNH2", "formula": "C2H8N2", "covered_by": "(CH3)3CN*, 5 in the cell, or 2.9 a nm²", "face": "Mo(110)", "about": "Part of a network of reactions for the thermal atomic layer deposition of Mo on itself. The slab was cut from the crystal at rev-vdW-DF2's lattice (a = 3.149 Å), and is 6.7 Å thick, with its lowest 50% of atoms held. In rev-vdW-DF2's tests of this slab with Cl, CO and an adatom, a finer k-mesh than the energies' moved an energy of adsorption by up to 0.03 eV (1.5%), a wider cell (where the site was the same) by 0.02 eV (0.8%), and more held layers by 0.02 eV (0.9%), where the percentages are of those energies' mean size. ", "method": "Plane-wave PAW DFT in our DFT code. rev-vdW-DF2 made the structures and vibrations, from starts that learned potentials proposed, and r²SCAN+rVV10, optB88-vdW and RPBE are single points on those structures. optB88-vdW is close kin to rev-vdW-DF2, so their agreement shows little. RPBE has no dispersion, so it binds large fragments too weakly, to the slab and to each other. A star marks what is adsorbed. Energies are electronic, with no zero-point energy unless they say so. PET-MAD ran with D3 dispersion. The slab is Mo100, with its lowest 50 atoms held, in a cell of 1.75 nm² by 25 Å, with a dipole correction. Its k-mesh is 2×2 shifted for structures and 3×3 for energies, which are extrapolated from a Gaussian smearing of 0.2 eV. Each energy had a search for lower electronic states. rev-vdW-DF2's also tested for a magnet, and the other methods have spin only where it found one. In a bond or a structure the slab's atoms are marked (s) and the layer's (l), and z is from the slab's highest atom under the layer alone. Atoms count as bonded within 1.22 times the sum of their covalent radii plus 0.1 Å, and hollows of different stacking aren't told apart. Wavenumbers are with the slab held still, so by the reduced mass the stretch of a bond to one of its atoms is too low, by up to about half where that atom is much the lighter. The layer is held still too, so the stretch of a heavy atom's bond to one of its light atoms can be several times too low. The layer's copies are spectators, and whatever the equation names is added to them. Every structure has that same count, which stay whole on the slab but are arranged anew, and its energy is taken against the layer alone, as its own search arranged it, which needn't be the lowest way. What is added can squeeze the spectators into the rest of a small cell, which can cost more than on a wide face at this coverage. Only a metal atom that is added, bare or in a complex, may bond to spectators, and not if one of its ligands is their like. Any other bond to one counts as another species, and so as another step. Whether such a layer would form, or last at a process's temperature, isn't tested here.", "the_layer_alone_in_rev-vdW-DF2": {"copies_by_their_bonds": {"N to 3 Mo": 5}}, "known_errors": ["Against 9 binding energies of H, O and small molecules on Ru, Rh and Ir, derived from measurements, the mean absolute error was 0.33 eV (29% of the mean size) in rev-vdW-DF2, 0.49 (43%) in r²SCAN+rVV10, 0.33 (29%) in optB88-vdW and 0.29 (25%) in RPBE. In rev-vdW-DF2, all of them were too strong. RPBE's error is mostly that of NH₃ and two alkanes, which it binds too weakly or not at all. In rev-vdW-DF2, 7 differences between them of over 0.2 eV (0.61 on average) were 25% off, and 100% had the right sign. So rev-vdW-DF2 missed our pass mark (0.2 eV and 25%, with differences under 50% off and 85% right in sign). Trends between faces are barely tested. No measured case had a halogen, a precursor or a large ligand, or was on Mo or a compound.", "That check is of clean faces. Among spectators only two values were checked, water's binding among O on Ru and CO's barrier to burning among O on Rh (with 0.44 of a layer, against the measured 0.5), and the mean absolute error was 0.18 eV (20% of the mean size) in rev-vdW-DF2, 0.33 (37%) in r²SCAN+rVV10, 0.18 (21%) in optB88-vdW and 0.27 (30%) in RPBE. These are too few for a pass.", "A lower arrangement may exist. A fragment that is no step's reactant has seldom had such a start.", "Of 161 random states and tops on covered faces, a search twice as long from another seed found one lower by over 0.1 eV for 29 (18%), by 1.12 eV at most, and only a higher one for 25. It found one for 1 of the 2 that had none.", "In 14 random cases with no spin in the narrower cells, VASP's r²SCAN+rVV10 gave the saddles' heights over their two ends within 0.008 eV of this program's on average (1.0% of their mean size), and 0.04 eV at worst."], "search": "The learned potential PET-MAD relaxed 73 starts, and then 32 changes to the lowest. Another learned potential relaxed the lowest again. DFT relaxed 4 of the proposed structures.", "reaction": "(CH3)2NNH2(g) → (CH3)2NNH2*", "its_energy_eV": {"covered": {"rev-vdW-DF2": -0.5, "r²SCAN+rVV10": -0.64, "optB88-vdW": -0.62, "RPBE": 1.04, "range": "1.68 eV, 240% of their mean size (0.14 eV without RPBE)", "signs": "differ, but only by RPBE's"}, "clean": {"rev-vdW-DF2": -1.78, "r²SCAN+rVV10": -1.97, "optB88-vdW": -1.8, "RPBE": -0.61}}, "rise_from_the_clean_face_eV": {"rev-vdW-DF2": 1.28, "r²SCAN+rVV10": 1.34, "optB88-vdW": 1.19, "RPBE": 1.66, "range": "0.47 eV, 34% of their mean size (0.15 eV without RPBE)", "signs": "agree"}, "in_rev-vdW-DF2": {"bonded": "N to 1 Mo", "bonded_on_the_clean_face": "N to 1 Mo (×2)", "bonds_to_the_slab_Å": {"N10–Mo(s)": [2.37]}, "own_bonds_Å": {"C1–N5": 1.46, "N5–C6": 1.45, "N5–N10": 1.45}, "bader_charge_e": -0.02, "bader_charges_e": {"C1": 0.33, "N5": -0.65, "C6": 0.31, "N10": -0.73}, "work_function_eV": {"the_layer_alone": 3.5, "with_it": 3.15}, "wavenumbers_cm-1": "67 73 103 133 154 191 272 293 362 418 497 535 780 941 1008 1067 1073 1116 1177 1218 1288 1363 1401 1417 1422 1437 1442 1553 2823 2833 2896 2968 2990 3016 3084 3313", "to_the_nearest_spectators_Å": ["H9–H(l) 2.03", "H11–H(l) 2.16", "N5–H(l) 2.26"], "structure_Å": "C1 0.00 0.00 4.69; H2 1.09 0.05 4.85; H3 -0.49 0.52 5.53; H4 -0.31 -1.07 4.70; N5 -0.35 0.67 3.45; C6 -1.79 0.69 3.23; H7 -2.26 1.22 4.07; H8 -2.02 1.25 2.30; H9 -2.22 -0.33 3.15; N10 0.33 0.03 2.34; H11 1.34 0.08 2.55; H12 0.09 -0.98 2.32; Mo(s) 0.46 0.52 0.02; H(l) -2.96 -2.20 2.89; H(l) 2.65 -1.61 2.84; H(l) 1.40 2.08 3.18"}, "notes": ["Some of the clean face's values are from a cell of another width."], "run_times": ["a search for a fragment's layers with the learned potential PET-MAD (226 atoms): 4,236 s on 16 vCPUs (AMD EPYC).", "anneals by molecular dynamics, and relaxations with a learned potential, and not DFT (170 atoms): 142 s on one shared H100.", "relaxations with a learned potential, and not DFT, 2 runs (170 to 182 atoms): 2 to 3 s each on one shared H100.", "rev-vdW-DF2 relaxation of a slab in our DFT code, 8 runs (170 to 182 atoms): 277 to 623 s each on 16 vCPUs (AMD EPYC).", "a run of our DFT code that needed more memory, 3 runs (170 to 182 atoms): 287 to 308 s each on 16 vCPUs (AMD EPYC).", "rev-vdW-DF2 single point on a slab in our DFT code, with a search for lower electronic states, 3 runs (170 to 182 atoms): 303 to 325 s each on 32 vCPUs (AMD EPYC).", "a search for a fragment's poses with the learned potential PET-MAD (112 atoms): 461 s on 16 vCPUs (AMD EPYC).", "a search for a fragment's poses among spectators with the learned potential PET-MAD (182 atoms): 798 s on 16 vCPUs (AMD EPYC).", "r²SCAN+rVV10 single point on a slab in our DFT code, with a search for lower electronic states, 2 runs (170 to 182 atoms): 345 to 484 s each on 16 vCPUs (AMD EPYC, Intel Xeon).", "optB88-vdW single point on a slab in our DFT code, with a search for lower electronic states, 2 runs (170 to 182 atoms): 108 to 346 s each on 16 vCPUs (AMD EPYC, Intel Xeon).", "RPBE single point on a slab in our DFT code, with a search for lower electronic states, 2 runs (170 to 182 atoms): 95 to 231 s each on 16 vCPUs (AMD EPYC, Intel Xeon).", "rev-vdW-DF2 single point on a slab in our DFT code, with a search for lower electronic states (170 atoms): 82 s on 16 vCPUs (AMD EPYC).", "rev-vdW-DF2 force constants of an adsorbate by finite differences in our DFT code, 2 runs (182 atoms): 2,507 to 3,711 s each on 16 vCPUs (Intel Xeon)."]}